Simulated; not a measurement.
{"formula": "La8RuGa2", "space_group": "C2/m", "property": "Mössbauer parameters", "of": {"nucleus": "99Ru"}, "method": {"name": "r²SCAN", "program": "dft", "known_error": "In our tests its isomer shifts missed 11 measured ones by 0.06 mm/s on average, of a range of 1.9."}, "notes": ["The parameters are for atoms at rest. Velocities are for the γ ray of 89.4 keV. The coupling is eQVzz, for the excited level's tabulated quadrupole moment Q of +231 mb (Stone, IAEA, INDC(NDS)-0833, 2021).", "The isomer shift is against Ru metal, from the density at the nucleus by a straight line that is fitted to the measured shifts of 11 sites. Four of those are complex ions, which we calculated in salts of our own choice. We haven't compared this nucleus's calculated couplings with measured ones."], "structure": {"cell": {"a": 18.786, "b": 5.361, "c": 6.902, "beta": 109.96}, "sites": [["La", "4i", 0.0902, 0, 0.4116], ["La", "4i", 0.1541, 0, 0.9318], ["La", "4i", 0.2877, 0, 0.7357], ["La", "4i", 0.491, 0, 0.2123], ["Ru", "2a", 0, 0, 0], ["Ga", "4i", 0.323, 0, 0.3062]], "relaxed_in": "r²SCAN", "starting_structure": "a calculated one from the Alexandria database"}, "values": {"sites": {"Ru": {"isomer_shift_mm_per_s": 0.15, "quadrupole_coupling_mm_per_s": 0.69, "Vzz_1e21_V_per_m2": 8.84, "asymmetry": 0.31, "Vzz_axis": "towards a neighbouring La"}}}, "ground_state": {"method": "r²SCAN", "program": "dft", "energy_above_hull_meV_per_atom": 53, "magnetic_order": "none"}, "notes_on_the_results": {"notes": ["By Löwdin's projections, Ru's d orbitals hold 7.44 electrons, and dxy + dx²−y² − (dxz + dyz)/2 − dz² is +0.04, with z along the axis of Vzz. These counts move charge from anions to cations, so they compare only between sites with like neighbours, and to about 0.03 electron. A positive imbalance makes Vzz more positive, but uneven p orbitals, which aren't counted, often outweigh it."]}, "run_times": {"this_property": ["r²SCAN single point with electric field gradients, 2 runs (11 atoms): 14 s (315 k-points) and 27 s (576 k-points) on 16 vCPUs (AMD EPYC).", "r²SCAN single point (11 atoms, 315 k-points): 22 s on 16 vCPUs (AMD EPYC).", "Together these used 17 vCPU-minutes."]}}